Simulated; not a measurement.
{"formula": "Ag3Bi", "space_group": "P6_3/mmc", "property": "optical response and colour of a metal", "method": {"name": "r²SCAN", "program": "dft", "known_error": "In our tests on 21 metals, its reflectance near 633 nm missed the measured one by 4 percentage points in the median, but by 19 to 28 in copper, TiN and AuAl₂, and in an earlier test by 38 in VN."}, "notes": ["The spectrum is that of independent particles, without local fields or spin–orbit coupling. The free electrons' damping isn't calculated, but taken as 0.1 eV. The transitions between bands are smeared by 0.1 eV, and their lifetimes, which would smooth peaks and dips, are left out.", "A reflectance is a flat surface's at normal incidence, and the colour is that of its mirror reflection in daylight. They and ε are means over polarisations. The film is free-standing and has that mean ε, and the sunlight is AM1.5G. The sphere is far smaller than the wavelength, and a value for a range is a mean over photon energy. The dip is the lowest clear local minimum from 390 to 750 nm, and its place is only rough.", "r²SCAN puts the filled d bands of Ag too high, so any transitions from them begin too low, in a true metal by some tenths of an eV.", "The lowest plasmon is taken as the first energy at which ε₁ rises through zero with an ε₂ under 2, or under 5 if that zero is sharp. The strongest peak of energy loss can lie far higher. Over 8 eV ε₁ often grazes zero, so the plasmon can be many eV wide, and another zero could have counted. Its energy hasn't been tested against measurement."], "values": {"unscreened_plasma_energy_of_free_electrons_eV": 5.24, "least_unscreened_plasma_energy_over_polarisations_eV": 5.14, "polarisation_of_plasmon_and_onset": "none, as they are those of the mean ε", "lowest_plasmon_eV": 10.53, "interband_onset_eV": null, "reflectance_percent": {"450 nm": 64, "550 nm": 65, "633 nm": 66, "650 nm": 65}, "permittivity_at_633_nm": {"ε1": -10, "ε2": 20}, "dip_in_reflectance": {"wavelength_nm": 500, "reflectance_percent": 59}, "interband_ε2": {"0.5 eV": 64, "0.75 eV": 55, "1 eV": 57, "1.25 eV": 40, "1.5 eV": 24, "2 eV": 19, "3 eV": 8.9, "5 eV": 4.5}, "plasmonic_quality_−ε1/ε2_at_633_nm": 0.52, "colour_CIELAB": {"L*": 84, "a*": 2, "b*": 3, "C*": 4}, "sunlight_absorbed_by_an_opaque_piece_percent": 31, "daylight_through_a_10_nm_film_percent": 26, "width_of_hyperbolic_range_eV": 0.0, "absorption_of_a_small_sphere_in_water_um2_per_um3": {"400 to 700 nm": 19, "700 to 1350 nm": 3.6}, "mean_interband_ε2_from_800_to_2500_nm": 48}, "structure": {"cell": {"a": 6.264, "c": 4.835}, "sites": [["Ag", "6h", 0.8447, 0.6894, 0.25], ["Bi", "2c", "1/3", "2/3", 0.25]], "relaxed_in": "r²SCAN", "starting_structure": "a calculated one from the Alexandria database"}, "ground_state": {"method": "r²SCAN", "program": "dft", "energy_above_hull_meV_per_atom": 81, "magnetic_order": "none"}, "notes_on_the_results": {"notes": ["The free electrons' plasma energy is 5.24 eV (5.1 across c and 5.4 along c). With the transitions between bands, the lowest plasmon lies at 10.53 eV, where the mean ε₁ rises through zero and ε₂, with the free electrons' part, is 1.5.", "The mean ε₂ of the transitions between bands is already over 1 at 0.3 eV, the lowest energy that is looked at, so no onset is given. A clear window, in which it stays under 1 just above the plasmon, is looked for only where the plasmon lies under 5 eV.", "The absorption of a small sphere of it in water has no strong, clear peak between 0.5 and 5 eV, but rises to 117 μm² per μm³ by 5 eV. The sphere's plasmon needs ε₁ near −3.5 and a small ε₂.", "From 2.99 eV to 3.14 eV, ε₁ is negative for one polarisation and positive for another. But to count as hyperbolic it has to be larger in size than ε₂ in both, and no such range is 0.05 eV wide. Within that stretch it comes nearest at 3.08 eV, where ε is −6.3 + 8.8i across c and 0.65 + 10i along c."]}, "run_times": {"this_property": ["r²SCAN single point with independent-particle optics (8 atoms, 441 k-points, 122 bands, k·p interpolation between the k-points): 74 s on 4 vCPUs (AMD EPYC)."]}}